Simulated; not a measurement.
{"formula": "LiAgZnF6", "space_group": "P4_2nm", "property": "effective masses", "method": {"name": "r²SCAN without spin–orbit coupling or phonons, as the bare bands' conductivity masses, averaged over each edge's carriers at 300 K", "program": "The DFT code and BoltzTraP2 26.3.1"}, "notes": ["A carrier's mass is the harmonic mean over directions.", "The distance to the next band is the least at one k-point, among the states within 0.1 eV of the edge.", "The masses are averaged over magnetic domains.", "The moments are held in their order, which a real crystal may have lost at 300 K. Another order, even of nearly the same energy, can halve or double a heavy mass.", "Values are capped at 50 mₑ. A heavier mass is only rough, and the interpolation's noise can make it far too light.", "The remaining notes are on the crystal's structure and ground state.", "r²SCAN can choose the wrong magnetic order, or give one to a crystal that really has none."], "caution": "Some of these results are doubtful; see the notes after them.", "structure": {"cell": {"a": 4.735, "c": 9.423}, "sites": [["Li", "2a", 0, 0, 0], ["Ag", "2a", 0, 0, 0.3331], ["Zn", "2a", 0, 0, 0.6681], ["F", "4c", 0.1904, 0.1904, 0.8327], ["F", "4c", 0.1975, 0.1975, 0.5048], ["F", "4c", 0.1997, 0.1997, 0.1635]], "relaxed_in": "r²SCAN", "starting_structure": "a calculated one from the Alexandria database"}, "values": {"electron_mass_mₑ": "over 50", "electron_masses_by_direction_mₑ": {"in the ab plane": "over 50", "along c": 34}, "electron_density_of_states_mass_mₑ": 28, "effective_density_of_conduction_states_at_300_K_per_cm3": 3.8e+21, "distance_to_the_next_conduction_band_of_its_spin_eV": 0.0, "hole_mass_mₑ": 11, "hole_masses_by_direction_mₑ": {"in the ab plane": 9.2, "along c": 17}, "hole_density_of_states_mass_mₑ": 11, "effective_density_of_valence_states_at_300_K_per_cm3": 9e+20, "distance_to_the_next_valence_band_of_its_spin_eV": 0.0}, "ground_state": {"method": "r²SCAN", "program": "dft", "energy_above_hull_meV_per_atom": 29, "magnetic_order": "antiferromagnetic"}, "notes_on_the_results": {"notes": ["Electrons: 71 mₑ in the ab plane and 33.8 along c, with a harmonic mean of 52. Their density-of-states mass, with all bands and valleys, is 28.3 mₑ. At the edge's own wavevector, the next band of its spin lies 0.01 eV higher. Among the states within 0.1 eV of the edge, that vertical distance falls to zero.", "The gap of these bands, 1.20 eV, is well under HSE06's, 2.76, so their edges may be other states than the real ones, or have other shapes.", "The magnetic cell is twice as large as the crystal's primitive cell. That folds the bands, so the next band can be the same one, brought from another wavevector.", "The remaining notes are on the crystal's structure and ground state.", "Without a U, the gap in r²SCAN of a compound with moments on an open d shell can be several times too narrow."], "on_the_method": {"known_error": "We have no test on magnets or on bands as narrow as its electrons' and holes', whose masses depend strongly on the functional, and whose real carriers often hop as small polarons."}}, "run_times": {"this_property": ["r²SCAN single point with band energies, 8 runs (36 atoms, 96 k-points, spin-polarised): from 54 s (bands at 1 k-point) to 4.7 min (bands at 247 k-points) on 16 vCPUs, summing to 23 min.", "BoltzTraP2, band interpolation and Boltzmann transport (36 atoms, 16 bands, 427 irreducible k-points): 5 s on 4 vCPUs (AMD EPYC).", "Together these used 6.1 vCPU-hours."]}}